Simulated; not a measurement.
{"formula": "CsTlFe2Cl6", "space_group": "C2/c", "property": "orbital make-up of the electronic states", "method": {"name": "r²SCAN+U+rVV10 (U = 2.5 eV on Fe), with Löwdin's projections of the states", "program": "our DFT code", "known_error": "In our tests on eleven compounds of Cr to Ni, VASP's U, which acts on other orbitals than our DFT code's, gave the d states 1 to 9 points more of the valence edge, in one made the lowest empty state another band's, and moved the d states' centre up by up to 0.4 eV and the anion's p down by up to 0.6 in the five where those were compared, while another choice of orbitals often changes a share by 10 to 60% of itself."}, "notes": ["Our DFT code projects the states on free atoms' orbitals, made orthogonal by Löwdin's method, and our own script averages over energy, so counts and shares are approximate.", "A shell's centre is the mean energy of the middle 80% of its filled states, over all its element's atoms, and its marks are the means around their 10% and 90% points. Its count includes its share of the bonds, so a formally empty shell has one too.", "Energies are from the valence-band top, and states are counted down to −12 eV, or −17 for Cs 5p, Tl 6s, Tl 6p and Cl 3p. A shell may have gaps between its marks, so its centre is a mean and needn't be a level. Weight in a distant band can pull a mark far out, and the centre too.", "The U lowers the filled states of the shell that it acts on and raises the empty ones, so these figures depend on its size.", "The shares of the highest filled and the lowest empty state are means over any states that are degenerate with them. Those within 0.3 eV can differ, since a flatter band nearby can outweigh that state.", "The rest of the states lies in shells that aren't named, such as most elements' outer s, or in no orbital, as between the atoms. Most metals' empty p shells aren't projected on, so their neighbours' counts and shares take in part of that weight.", "The empty d shell of Cs isn't projected on, so the other atoms' shares take in part of that weight.", "These states are calculated without spin–orbit coupling, which would split Cs 5p and Tl 6p.", "The remaining notes are on the crystal's structure and ground state.", "In our tests on five chlorides and bromides, the gap in r²SCAN with a U was up to 1.5 eV too narrow.", "r²SCAN+U+rVV10 can choose the wrong magnetic order, or give one to a crystal that really has none."], "caution": "The crystal's structure or ground state is in some doubt; see the notes after the results.", "structure": {"cell": {"a": 14.374, "b": 12.029, "c": 7.215, "beta": 105.58}, "sites": [["Cs", "4e", 0, 0.1933, 0.25], ["Tl", "4e", 0, 0.6422, 0.25], ["Fe", "8f", 0.2263, 0.0857, 0.7574], ["Cl", "8f", 0.111, 0.4408, 0.1554], ["Cl", "8f", 0.1868, 0.2642, 0.6755], ["Cl", "8f", 0.1432, 0.0289, -0.009]], "relaxed_in": "r²SCAN+U+rVV10 (U = 2.5 eV on Fe)", "starting_structure": "a calculated one from the Alexandria database"}, "values": {"filled_shells": {"Cs 5p": {"electrons_per_atom": 6.0, "centre_eV": -7.4, "lower_mark_eV": -7.5, "upper_mark_eV": -7.2}, "Tl 6s": {"electrons_per_atom": 1.9, "centre_eV": -3.42, "lower_mark_eV": -5.4, "upper_mark_eV": -0.6}, "Tl 6p": {"electrons_per_atom": 0.8, "centre_eV": null, "lower_mark_eV": null, "upper_mark_eV": -1.7}, "Fe 3d": {"electrons_per_atom": 6.2, "centre_eV": -3.71, "lower_mark_eV": -5.4, "upper_mark_eV": -0.6}, "Cl 3p": {"electrons_per_atom": 5.6, "centre_eV": -2.65, "lower_mark_eV": -4.6, "upper_mark_eV": -1.4}}, "shares_within_0.3_eV_of_the_valence_band_top_percent": {"Fe 3d": 73, "Cl 3p": 22, "Tl 6s": 3, "Tl 6p": 1, "the rest": 2}, "shares_within_0.3_eV_of_the_conduction_band_bottom_percent": {"Fe 3d": 88, "Cl 3p": 6, "Tl 6p": 1, "the rest": 5}, "shares_of_the_highest_filled_state_percent": {"Fe 3d": 55, "Cl 3p": 32, "Tl 6s": 11, "the rest": 2}, "shares_of_the_lowest_empty_state_percent": {"Fe 3d": 89, "Cl 3p": 6, "the rest": 5}}, "ground_state": {"method": "r²SCAN+U+rVV10", "program": "our DFT code", "energy_above_hull_meV_per_atom": 109, "magnetic_order": "antiferromagnetic"}, "notes_on_the_results": {"notes": ["Part of Tl 6p lies far down, among the s bands, which pull its lower mark down to −15.0 eV, and can pull its centre too, which comes out at −5.55 eV, so neither is given as a value.", "The highest energy at which Cs 5p holds most of the states is −7.27 eV, and the next band begins 1.70 eV above that.", "The remaining notes are on the crystal's structure and ground state.", "The crystal's relaxation moved far from the starting structure.", "The electrons with a U may settle in several states, and this is the lowest that a search found in this cell."]}, "run_times": {"this_property": ["Our DFT code, r²SCAN+U+rVV10 single point with density of states (20 atoms, 36 k-points, 288-point k-mesh for the density of states, spin-polarised): 2.3 min on 16 vCPUs (AMD EPYC)."]}}